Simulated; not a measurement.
{"what": "Modifying a surface, as before an etch: added F, on bare Si(111), with adatoms and rest atoms (2×2)", "coverage": "12 F atoms in the cell, which is 7.8 per nm², or 1 for each (1×1) cell of the unreconstructed face", "series": "The coverage changes, through 2, 4, 6, 8, 12, 16, 18, 24 and 30 in the cell.", "method": "Plane-wave PAW DFT in our DFT code, with a smooth cutoff centred on 570 eV, a Γ-centred 3×3 mesh, a dipole correction, and Gaussian smearing of 0.02 eV, extrapolated to zero. Slabs and gases were relaxed in r²SCAN+rVV10. RPBE, rev-vdW-DF2 and HSE06 are single points on the r²SCAN+rVV10 structures and lattice, and of those only rev-vdW-DF2 has dispersion. The cell keeps the untreated lattice, so a modified layer can be strained. Energies have no zero-point, thermal or spin–orbit terms, and none is a barrier. Each slab's energy had a search for lower electronic states, spin-polarised ones included (a lighter one in HSE06). Each gas is the lowest of a few shapes, in each functional's own lowest spin, which needn't be the measured ground state.", "starting_surface": "H₁₂Si₇₅, over 153.5 Å². The slab was cut from the bulk crystal, with 3 bilayers, adatoms on T4 sites and an H-capped back. The lowest bilayer and its H are held. The (2×2) pattern is a model of the real face's larger 7×7 reconstruction.", "search": "Basin hopping with short anneals, on the learned potentials PET-MAD-XS and PET-MAD-S (1.6), which have no spin, tried 11,257 structures, with the added atoms on the surface, in its bonds and beneath it. From the lowest, 400 more were tried on another learned potential. The lowest structures at a neighbouring coverage (after a further search) and with other added elements were also tried here, first on a learned potential. The structure shown was missed by this coverage's own search, and made from the lowest with another element in the added one's place. The surface's own atoms could move, but none was added or lost. A structure didn't count if a molecule had come off, if two like added atoms had bonded, if one lay among the held atoms, or if it stood over 6 Å above the starting top. DFT calculated 21 of them and relaxed 11, with PET-MAD-S choosing the optimiser's steps. The lowest in this cell needn't be the real surface's form, nor one that it can reach.", "known_errors": "This kind's check against measurements passed for structures, and missed for energies and levels. In r²SCAN+rVV10, 25 bond lengths of adatoms on metals, Si and Ge were off by a mean 1.3% (0.03 Å), and the commonest site was right in all 30 layers, though for I on Ni(100) the lowest structure was a rebuilt one, and not the measured overlayer. It overbound H, O, Cl and I on metals by a mean 12% of the bond to the free atom (0.41 eV in 14 cases, against a mark of 8%), and by 28% in the four with a halogen. On those 14, rev-vdW-DF2 erred by 12% and RPBE by 5%. They take the lowest calculated coverage, which can be below the measured one. In r²SCAN+rVV10, eight changes of a work function, ionisation energy or electron affinity were off by a mean 38% (0.51 eV, against a mark of 25%), and 11 of 12 measured signs were right. The largest error was 87% (2.6 eV), for O on diamond, where the search found a rebuilt layer that the real surface needn't have. No binding energy was checked on a semiconductor. Against nine measured enthalpies of reactions among main-group gases, the bare electronic energies were off by a mean 2% (0.16 eV) in r²SCAN+rVV10, 8% in RPBE, 5% in rev-vdW-DF2 and 2% in HSE06. Against four of tungsten's fluorides, which also lack spin–orbit coupling, r²SCAN+rVV10 overbound by a mean 7% (0.9 eV). Removal energies haven't been checked against measurements, and aren't etch rates. They can jump by several eV between coverages, with how well the hole heals. Of about 1,600 whose remaining atoms another calculation also reached, a fifth were over 10% lower with the rest in its lowest known form. RPBE's removal energies can be far below the others'. In one test each on Si, TiN and HfO₂, relaxing the slabs in RPBE at its own volume raised them by 1, 5 and 19% (up to 0.65 eV), which closed under a fifth of that difference. A second search, twice as hard and from another seed, ended over 0.05 eV a cell above or below the first in 3 of 78 plain overlayers, and in 33 of 76 rebuilt layers. Those 33 differed by a median 3% of the mean reaction energy (0.04 eV), and four by over 10%. On the same structures and one k-point, VASP differed from our DFT code by a mean 0.7% in both 173 reaction energies (0.01 eV) and 100 removal energies (0.03 eV). Lower structures can still have been missed. A rebuilt layer's shift of levels depends on the structure that its search ended in, which all the methods share. In 76 such layers a second search moved it by a mean 22% (0.24 eV) in r²SCAN+rVV10, and by up to 2 eV, with a change of sign. It moved 78 plain overlayers' shifts by a mean 4%, and seven of those by 0.05 to 0.5 eV.", "lowest_structure_in_r²SCAN+rVV10": "Back bonds broken in the cell: 9. Added atoms that lie beneath a neighbour: 0. Atoms other than H, N, O, S and halogens that lie over 1.2 Å from the starting places that they best match: 3 Si (up to 3.4 Å). New bonds among the surface's own atoms: 3 Si–Si.", "reaction_energies_eV (negative is downhill)": [{"reaction": "1/2 F₂(g) → F(surface)", "mean_from_the_starting_surface": {"r²SCAN+rVV10": -4.77, "RPBE": -4.29, "rev-vdW-DF2": -4.51, "HSE06": -4.7}, "methods_on_its_sign": "they agree", "mean_from_8_to_12_in_the_cell": {"r²SCAN+rVV10": -4.7, "RPBE": -4.21, "rev-vdW-DF2": -4.46, "HSE06": -4.59}}, {"reaction": "F(g) → F(surface)", "mean_from_the_starting_surface": {"r²SCAN+rVV10": -5.63, "RPBE": -5.27, "rev-vdW-DF2": -5.69, "HSE06": -5.47}, "methods_on_its_sign": "they agree"}, {"reaction": "HF(g) → F(surface) + 1/2 H₂(g)", "mean_from_the_starting_surface": {"r²SCAN+rVV10": -1.96, "RPBE": -1.59, "rev-vdW-DF2": -1.8, "HSE06": -1.79}, "methods_on_its_sign": "they agree"}], "taking_off_an_atom": {"about": "The energy to take one atom of the surface into the gas, alone or with ligands from within 5 Å. PET-MAD-S ranked up to 12 unlike atoms that have enough within that reach, mostly with only their own and the nearest others, and DFT relaxed what the easiest of those left behind. That had no further search, so each value is an upper bound on its reaction's energy in this cell. A lone atom was taken from a modified site. Bonds and moves are net changes, since a like atom can drop into the hole. Only these products were tried.", "from_this_surface": [{"leaves_as": "SiF₂(g)", "its_unpaired_electrons_in_r²SCAN+rVV10": 0, "energy_eV": {"r²SCAN+rVV10": 3.34, "RPBE": 2.63, "rev-vdW-DF2": 2.96, "HSE06": 3.13}, "methods_on_the_sign": "they agree", "bonds_cut": {"Si–Si": 3, "Si–F": 1}, "net_bonds_gained_by_the_rest": {"Si–Si": 1}, "its_ligands": "It had 1 of its 2 ligands, and took 1 from other atoms.", "atoms_tried": 11, "largest_move_of_the_rest_Å": 1.11, "with_the_rest_in_its_lowest_known_form": {"about": "Another calculation reached a lower structure of the remaining atoms, by taking SiF₂ off the surface with added F (12 in the cell), in another structure of that surface. Getting there from this one may take several hops, which weren't calculated.", "energy_eV": {"r²SCAN+rVV10": 2.84, "RPBE": 2.03, "rev-vdW-DF2": 2.43, "HSE06": 2.55}}}, {"leaves_as": "SiF₄(g)", "its_unpaired_electrons_in_r²SCAN+rVV10": 0, "energy_eV": {"r²SCAN+rVV10": 2.52, "RPBE": 1.85, "rev-vdW-DF2": 2.28, "HSE06": 2.35}, "methods_on_the_sign": "they agree", "bonds_cut": {"Si–F": 2, "Si–Si": 2}, "its_ligands": "It had 2 of its 4 ligands, and took 2 from other atoms.", "atoms_tried": 12, "largest_move_of_the_rest_Å": 0.96, "with_the_rest_in_its_lowest_known_form": {"about": "Another calculation reached a lower structure of the remaining atoms, by taking SiF₄ off the surface with added F (12 in the cell), in another structure of that surface. Getting there from this one may take several hops, which weren't calculated.", "energy_eV": {"r²SCAN+rVV10": 2.36, "RPBE": 1.81, "rev-vdW-DF2": 2.2, "HSE06": 2.29}}}], "from_the_starting_surface": [{"leaves_as": "Si(g)", "its_unpaired_electrons_in_r²SCAN+rVV10": 2, "energy_eV": {"r²SCAN+rVV10": 5.23, "RPBE": 4.85, "rev-vdW-DF2": 5.2, "HSE06": 5.11}, "methods_on_the_sign": "they agree", "bonds_cut": {"Si–Si": 4}, "atoms_tried": 5, "largest_move_of_the_rest_Å": 0.53}]}, "the_modified_layer": {"about": "All in r²SCAN+rVV10, as means over each group. For the surface's own atoms, two numbers are the values before and after the modification. Bonds are judged by distance. A back bond joins two of the starting surface's atoms, other than H and terminal groups, and counts as broken once it's 25% longer or another atom has gone into it. ICOHP (more negative for a stronger covalent bond, and not a bond energy) and the bond order ICOBI come from our DFT code's own, still provisional projection, and compare only between bonds of the same elements. Bader's charges are left out where their basins are in doubt. Löwdin's depend on the projection, and show only trends.", "added_atoms": [{"atoms": "12 F, bonded to 1 Si", "height_over_those_Å": 1.41, "Bader_charge_e": -0.87, "Löwdin_charge_e": -0.46, "F–Si": {"length_Å": 1.601, "ICOHP_eV": -8.17, "ICOBI": 0.67}}], "lowest_and_highest_added_atom_over_the_starting_top_Å": [0.38, 2.07], "mean_distance_to_the_nearest_like_added_atom_Å": {"F": 3.34}, "the_surface's_atoms": [{"atoms": "10 Si, bonded to 1 F of the added atoms", "rise_Å": 0.11, "Bader_charge_e": [0.02, 0.89], "change_of_Löwdin_charge_e": 0.68, "back_bonds_an_atom": {"before": 3.8, "kept": 2.6, "broken": 1.2, "new": {"Si": 0.4}}, "kept_back_bonds": {"to": "Si", "length_Å": [2.394, 2.355], "ICOHP_eV": [-5.07, -5.62], "ICOBI": [0.893, 0.893]}}, {"atoms": "1 Si, bonded to 2 F of the added atoms", "rise_Å": 1.08, "Bader_charge_e": [0.13, 1.74], "change_of_Löwdin_charge_e": 1.1, "back_bonds_an_atom": {"before": 4.0, "kept": 1.0, "broken": 3.0, "new": {"Si": 1.0}}, "kept_back_bonds": {"to": "Si", "length_Å": [2.471, 2.377], "ICOHP_eV": [-4.28, -5.58], "ICOBI": [0.852, 0.852]}}], "broken_back_bonds_in_the_cell": 9}, "levels_eV": {"about": "The edges are the highest filled and lowest empty levels on the mesh, from the vacuum over the top face. The whole slab's are often states of its untreated back, so the upper half's take only levels with a third or more of their weight above about the starting slab's middle, and can jump by 1 eV or more as a level crosses that share. They are a thin slab's, which may be surface states, and aren't the bulk's ionisation energy or electron affinity.", "edges": {"r²SCAN+rVV10": {"before": {"whole_slab": [-5.07, -4.35], "upper_half": [-5.07, -4.35]}, "after": {"whole_slab": [-6.39, -5.2], "upper_half": [-6.39, -5.2]}}, "HSE06": {"before": {"whole_slab": [-5.21, -4.15], "upper_half": [-5.21, -4.15]}, "after": {"whole_slab": [-6.75, -5.14], "upper_half": [-6.75, -5.14]}}}, "rise_of_the_vacuum_level_over_the_held_atoms'_potential": {"r²SCAN+rVV10": 1.3, "RPBE": 1.27, "rev-vdW-DF2": 1.32, "HSE06": 1.49}}, "other_structures": {"others_that_r²SCAN+rVV10_relaxed_to_within_0.01_to_0.2_eV_a_cell": 0, "some_with_other_sites_or_bonds (which needn't be the next lowest)": [{"r²SCAN+rVV10_energy_above_this_one_eV_a_cell": 0.46, "added_atoms": "12 F bonded to 1 Si. Broken bonds of the surface's own: 8. New ones: 2."}]}, "structure": {"about": "Relaxed in r²SCAN+rVV10, in Cartesian Å, and without its 60 deepest atoms.", "cell": [[13.315, 0.0, 0.0], [-6.657, 11.531, 0.0], [0.0, 0.0, 29.0]], "added": ["F 12.19 1.66 13.80", "F -2.03 5.09 13.77", "F 2.80 2.01 13.59", "F 0.46 5.55 13.47", "F 8.88 7.65 12.20", "F 5.49 9.62 12.18", "F 2.23 7.73 12.17", "F -1.12 9.64 12.17", "F 8.87 0.01 12.14", "F 5.50 5.74 12.14", "F 5.57 1.94 12.13", "F 9.00 3.84 12.11"], "others": ["Si -0.80 4.84 12.81", "Si -0.41 2.46 12.63", "Si 1.90 2.01 12.28", "Si -1.10 5.69 10.61", "Si 2.17 0.24 10.61", "Si -4.44 7.71 10.59", "Si 5.55 9.61 10.58", "Si 2.20 7.67 10.57", "Si -1.15 9.63 10.56", "Si 2.22 11.52 10.54", "Si 2.22 3.66 10.54", "Si 5.51 5.75 10.53", "Si 5.58 1.92 10.52", "Si 8.90 3.86 10.50", "Si -1.09 1.96 10.44", "Si -5.51 9.71 9.92", "Si 1.13 5.68 9.88", "Si -2.21 7.65 9.86", "Si 4.39 0.04 9.81", "Si 4.45 11.53 9.79", "Si 7.75 5.79 9.79", "Si 1.08 9.60 9.79", "Si 4.43 7.69 9.78", "Si 7.79 1.92 9.77", "Si 4.43 3.81 9.76", "Si -2.22 3.86 9.68", "Si 1.05 1.94 9.47"]}, "run_times": ["r²SCAN+rVV10 relaxation of the starting surface in our DFT code, with other functionals' single points (87 atoms): 509 s on 16 vCPUs (AMD EPYC).", "r²SCAN+rVV10 relaxations of a gas in our DFT code, with other functionals' single points, 7 runs (1 to 5 atoms): 29 to 1,851 s each on 8 vCPUs (AMD EPYC).", "r²SCAN+rVV10 relaxations with the treatment undone, in our DFT code (87 atoms): 592 s on 16 vCPUs (AMD EPYC 9755).", "r²SCAN+rVV10 relaxations of the surfaces that products leave behind, in our DFT code, with other functionals' single points, 2 runs (86 to 96 atoms): 1,273 to 5,872 s each on 16 vCPUs (AMD EPYC, AMD EPYC 9755).", "HSE06 single points in our DFT code, from r²SCAN+rVV10's states, 2 runs (87 to 99 atoms): 68 to 106 s each on one H100.", "basin hopping on the learned potentials PET-MAD-XS and PET-MAD-S (1.6), 3 runs (99 atoms): 1,303 to 2,726 s each on 16 vCPUs (AMD EPYC, Intel Xeon).", "random changes to structures, with no calculation, 2 runs: 7 to 9 s each on 4 vCPUs (Intel Xeon).", "relaxations with a learned potential, and not DFT, 5 runs (99 atoms): 1 to 14 s each on one shared H100.", "r²SCAN+rVV10 relaxations of a coverage's candidates in our DFT code, with other functionals' single points, 2 runs (99 atoms): 1,091 to 4,130 s each on 16 vCPUs (AMD EPYC 9755, Intel Xeon)."]}